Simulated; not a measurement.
{"formula": "Zr5Ni", "space_group": "Cm", "property": "optical response and colour of a metal", "method": {"name": "r²SCAN", "program": "dft", "known_error": "In our tests on 21 metals, its reflectance near 633 nm missed the measured one by 4 percentage points in the median, but by 19 to 28 in copper, TiN and AuAl₂, and in an earlier test by 38 in VN."}, "notes": ["The spectrum is that of independent particles, without local fields or spin–orbit coupling. The free electrons' damping isn't calculated, but taken as 0.1 eV. The transitions between bands are smeared by 0.1 eV, and their lifetimes, which would smooth peaks and dips, are left out.", "A reflectance is a flat surface's at normal incidence, and the colour is that of its mirror reflection in daylight. They and ε are means over polarisations. The film is free-standing and has that mean ε, and the sunlight is AM1.5G. The sphere is far smaller than the wavelength, and a value for a range is a mean over photon energy.", "The lowest plasmon is taken as the first energy at which ε₁ rises through zero with an ε₂ under 2, or under 5 if that zero is sharp. The strongest peak of energy loss can lie far higher. Over 8 eV ε₁ often grazes zero, so the plasmon can be many eV wide, and another zero could have counted. Its energy hasn't been tested against measurement."], "structure": {"cell": {"a": 10.846, "b": 3.216, "c": 7.661, "beta": 108.48}, "sites": [["Zr", "2a", 0, 0, 0], ["Zr", "2a", 0.0416, 0, 0.413], ["Zr", "2a", 0.2973, 0, 0.1538], ["Zr", "2a", 0.3703, 0, 0.6323], ["Zr", "2a", 0.6733, 0, 0.7791], ["Ni", "2a", 0.7271, 0, 0.3775]], "relaxed_in": "r²SCAN", "starting_structure": "a calculated one from the Alexandria database"}, "values": {"unscreened_plasma_energy_of_free_electrons_eV": 2.72, "least_unscreened_plasma_energy_over_polarisations_eV": 2.4, "polarisation_of_plasmon_and_onset": "in the direction in which the crystal conducts best", "lowest_plasmon_eV": 16.46, "interband_onset_eV": null, "reflectance_percent": {"450 nm": 55, "550 nm": 58, "633 nm": 60, "650 nm": 61}, "permittivity_at_633_nm": {"ε1": -4.0, "ε2": 23}, "interband_ε2": {"0.5 eV": 107, "0.75 eV": 64, "1 eV": 53, "1.25 eV": 41, "1.5 eV": 31, "2 eV": 23, "3 eV": 17, "5 eV": 8.3}, "plasmonic_quality_−ε1/ε2_at_633_nm": 0.17, "colour_CIELAB": {"L*": 81, "a*": 0, "b*": 2, "C*": 2}, "sunlight_absorbed_by_an_opaque_piece_percent": 37, "daylight_through_a_10_nm_film_percent": 20, "width_of_hyperbolic_range_eV": 0.0, "absorption_of_a_small_sphere_in_water_um2_per_um3": {"400 to 700 nm": 13, "700 to 1350 nm": 4.1}, "mean_interband_ε2_from_800_to_2500_nm": 55}, "ground_state": {"method": "r²SCAN", "program": "dft", "energy_above_hull_meV_per_atom": 64, "magnetic_order": "none"}, "notes_on_the_results": {"notes": ["The free electrons' plasma energy is 2.72 eV (3.1 along b, 2.6 at 40° from c and 2.4 at 21° from a). The plasmon is given for light polarised in the direction in which the crystal conducts best. That polarisation's ε₁ first rises through zero at 1.89 eV, but with an ε₂ of 24 that is too damped to count as a plasmon. The lowest zero that is sharp, or has little loss, is the plasmon at 16.46 eV.", "For light polarised in the direction in which the crystal conducts best, the ε₂ of the transitions between bands is already over 1 at 0.3 eV, the lowest energy that is looked at, so no onset is given. A clear window, in which it stays under 1 just above the plasmon, is looked for only where the plasmon lies under 5 eV.", "At 633 nm, by axis, ε is −8.0 + 24i nearly perpendicular to the bc plane, −5.3 + 22i at 4° from c and 1.3 + 24i along b. Depending on the polarisation, the reflectance runs from 55 to 63%, a contrast of 8 points.", "The absorption of a small sphere of it in water has no strong, clear peak between 0.5 and 5 eV, but rises to 63 μm² per μm³ by 5 eV. The sphere's plasmon needs ε₁ near −3.5 and a small ε₂.", "From 1.89 eV to 2.15 eV, ε₁ is negative for one polarisation and positive for another, and that is the widest of several such stretches. But to count as hyperbolic it has to be larger in size than ε₂ in both, and no such range is 0.05 eV wide. Within that stretch it comes nearest at 2.02 eV, where ε is −7.0 + 23i nearly perpendicular to the bc plane and 1.8 + 25i along b."]}, "run_times": {"this_property": ["r²SCAN single point with independent-particle optics (6 atoms, 540 k-points, 270-point k-mesh for the optics, 107 bands, k·p interpolation between the k-points): 77 s on 4 vCPUs (AMD EPYC)."]}}